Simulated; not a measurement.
{"formula": "Ti12AuIn3", "space_group": "P4/mmm", "property": "electric field gradients and quadrupole couplings", "method": {"name": "r²SCAN", "program": "dft", "known_error": "These runs use the DFT code's usual PAW data, as the ground state did."}, "notes": ["The gradients are for atoms at rest. Vzz is the tensor's principal value of largest size. A coupling is the size of eQVzz/h, for the isotope's tabulated quadrupole moment Q (Stone, IAEA, INDC(NDS)-0833, 2021). A site's number counts its element's sites in the structure's order.", "Spin–orbit coupling is left out, which can move the gradients at and beside Au and In. In our tests it moved some heavy elements' by next to nothing, and Bi's in Bi₂Se₃ by over half.", "The gradients are those of the magnetic state, whose order, uneven filling of the orbitals or slight distortion can give a site a gradient or an asymmetry that the structure's symmetry forbids. Where it makes a site's atoms differ, the largest is given. An NQR line leaves out the hyperfine field of that order, which would split it.", "The remaining notes are on the crystal's structure and ground state.", "r²SCAN can give a metal moments that are too large, or that the real one lacks, and can choose the wrong order."], "caution": "Some of these results are doubtful; see the notes after them.", "values": {"sites": {"Ti1": {"Vzz_1e21_V_per_m2": -0.03}, "Ti2": {"Vzz_1e21_V_per_m2": -1.53, "asymmetry": 0.0, "isotope": "49Ti", "quadrupole_coupling_size_MHz": 9.12, "highest_NQR_line_MHz": 1.95}, "Ti3": {"Vzz_1e21_V_per_m2": -1.23, "asymmetry": 0.0, "isotope": "49Ti", "quadrupole_coupling_size_MHz": 7.37, "highest_NQR_line_MHz": 1.58}, "Ti4": {"Vzz_1e21_V_per_m2": 0.26, "asymmetry": 0.99, "isotope": "49Ti", "quadrupole_coupling_size_MHz": 1.55, "highest_NQR_line_MHz": 0.296}, "Ti5": {"Vzz_1e21_V_per_m2": -1.42, "asymmetry": 0.0, "isotope": "49Ti", "quadrupole_coupling_size_MHz": 8.45, "highest_NQR_line_MHz": 1.81}, "Au": {"Vzz_1e21_V_per_m2": 2.34, "asymmetry": 0.0, "Vzz_axis": "along c", "isotope": "197Au", "quadrupole_coupling_size_MHz": 30.9, "highest_NQR_line_MHz": 15.5}, "In1": {"Vzz_1e21_V_per_m2": -0.26, "asymmetry": 0.0, "isotope": "115In", "quadrupole_coupling_size_MHz": 4.94, "highest_NQR_line_MHz": 0.823}, "In2": {"Vzz_1e21_V_per_m2": -0.34, "asymmetry": 0.0, "isotope": "115In", "quadrupole_coupling_size_MHz": 6.43, "highest_NQR_line_MHz": 1.07}}}, "structure": {"cell": {"a": 4.199, "c": 16.58}, "sites": [["Ti", "1a", 0, 0, 0], ["Ti", "1b", 0, 0, 0.5], ["Ti", "2g", 0, 0, 0.2439], ["Ti", "4i", 0, 0.5, 0.1177], ["Ti", "4i", 0, 0.5, 0.372], ["Au", "1c", 0.5, 0.5, 0], ["In", "1d", 0.5, 0.5, 0.5], ["In", "2h", 0.5, 0.5, 0.2455]], "relaxed_in": "r²SCAN", "starting_structure": "a calculated one from the Alexandria database"}, "ground_state": {"method": "r²SCAN", "program": "dft", "energy_above_hull_meV_per_atom": 31, "magnetic_order": "ferromagnetic"}, "notes_on_the_results": {"notes": ["The gradient at Au is less sure than the known error says. Those of linear gold(I) were 11 to 38% too small, and those of square-planar gold(III) up to 1.9 mm/s off, most of all where the measured one is near zero.", "At Ti1, Ti2, Ti3, Ti4, Ti5, In1 and In2, a coarser mesh of k-points may change the gradient by up to a quarter, or by 0.04 × 10²¹ V/m² where it is small.", "At Ti1 the asymmetry comes out as 0.00, and 49Ti's coupling and highest NQR line as 0.159 and 0.034 MHz. Only Vzz is given as a value, and it shows only that the gradient is near zero, since in a metal so small a one may be mostly the k-mesh's noise.", "Where the asymmetry is near 1, Vzz's sign and axis say little.", "The remaining notes are on the crystal's structure and ground state.", "A further run with spin–orbit coupling ended with markedly other moments than the ground state's, which may or may not be the coupling's doing."]}, "run_times": {"this_property": ["r²SCAN single point with electric field gradients (16 atoms, 676 k-points, spin-polarised): 1.8 min on 16 vCPUs (Intel Xeon).", "r²SCAN single point with electric field gradients on a coarser k-mesh as a check (16 atoms, 288 k-points, spin-polarised): 2.4 min on 4 vCPUs (Intel Xeon).", "Together these used 38 vCPU-minutes."]}}